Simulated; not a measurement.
{"formula": "NaZnMoF6", "space_group": "P-31c", "property": "altermagnetism and spin splitting", "method": {"name": "r²SCAN+U (U = 2.7 eV on Mo)", "program": "dft", "known_error": "Its classing of a given order agreed with a second analysis for all 137 antiferromagnets in our tests, so it is as sure as the calculated order and structure."}, "notes": ["These values belong to the calculated collinear order, which may well not be the real one, and another order would have others.", "The remaining notes are on the crystal's structure and ground state.", "The gap in r²SCAN+U may be too narrow, but a U on Mo or W can also open a gap in a crystal that is really a metal.", "r²SCAN+U can choose the wrong magnetic order, or give one to a crystal that really has none."], "caution": "The crystal's structure or ground state is in some doubt; see the notes after the results.", "values": {"is_altermagnet": false, "largest_spin_moment_within_a_sphere_μB": 1.76}, "structure": {"cell": {"a": 5.445, "c": 9.375}, "sites": [["Na", "2b", 0, 0, 0], ["Zn", "2c", "1/3", "2/3", 0.25], ["Mo", "2d", "2/3", "1/3", 0.25], ["F", "12i", 0.0045, 0.355, 0.1376]], "relaxed_in": "r²SCAN+U (U = 2.7 eV on Mo)", "starting_structure": "a calculated one from the Alexandria database"}, "ground_state": {"method": "r²SCAN+U", "program": "dft", "energy_above_hull_meV_per_atom": 15, "magnetic_order": "antiferromagnetic", "kind_of_order_is_decided_in_this_method": false}, "notes_on_the_results": {"notes": ["In the calculated order, spins are opposed in 2/3 of the Mo–Mo pairs at 5.44 Å and in 2/3 at 5.64 Å. The real crystal's pattern can be another.", "It isn't an altermagnet, since a translation takes one spin's atoms to the other's, which makes the two spins' bands the same at every k-point. None of the orders that were searched is one.", "The remaining notes are on the crystal's structure and ground state.", "The magnetic order is undecided, since the lowest states are too close to rank with confidence."]}}